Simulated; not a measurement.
{"formula": "Zr2PS", "space_group": "R3m", "property": "relaxed structure and formation energy", "method": {"name": "r²SCAN", "program": "dft", "known_error": "On compounds other than oxides and halides in our tests, it missed measured formation enthalpies by 0.06 eV per atom and volumes by 1.6% on average. Its competing phases and elements may have used any of our builds. Put on one zero, their energies agreed within 0.13 meV per atom in nine of ten, but about one magnetic run in fifty ended in another state."}, "notes": ["A learned potential took the relaxation's first steps, and DFT finished it. No distortion of lower symmetry was looked for, except any that an order of spins or orbitals brings, so the crystal may be unstable against one.", "The hull is built from a list of measured and predicted phases of these elements, in the same method. Most of those were relaxed by a learned potential and then loosely by DFT, which in a few left the potential's cell as it was.", "In our tests the cohesive energies of 22 transition metals missed by 0.4 eV per atom on average, and a compound carries its elements' errors in proportion.", "The states at the Fermi level are averaged over about 0.1 eV.", "A label such as Zr1 counts that element's sites, in the structure's order.", "Our list of phases has no other structure of this formula, so none was compared."], "values": {"formation_energy_eV_per_atom": -1.608, "energy_above_hull_meV_per_atom": 100, "cohesive_energy_eV_per_atom": 6.04, "band_gap_eV": 0.0, "states_at_fermi_level_per_eV_per_atom": 0.68, "unenhanced_sommerfeld_coefficient_mJ_per_K2_per_mol_of_atoms": 1.59, "density_g_per_cm3": 5.53, "volume_Å3_per_atom": 18.43, "magnetic_order": "none", "dimensions_of_bonding": 3, "is_polar": true, "nearest_neighbours_Å": {"Zr–P": 2.56, "Zr–S": 2.7}, "neighbours": {"Zr1": "3 P at 2.57 Å, 3 S at 2.70 Å and 10 Zr (1 at 3.49 and 9 at 3.63 Å) [ZrP₃S₃ octahedron, angles 85 to 93°]", "Zr2": "3 P at 2.56 Å, 3 S at 2.76 Å and 10 Zr (1 at 3.49 and 9 at 3.63 Å) [ZrP₃S₃ trigonal prism]", "P": "6 Zr (3 at 2.56 and 3 at 2.57 Å)", "S": "6 Zr (3 at 2.70 and 3 at 2.76 Å)"}, "lowest_mixture_of_other_formulas": [{"formula": "ZrP", "space_group": "P6_3/mmc", "share_of_atoms": 0.5, "formation_energy_eV_per_atom": -1.557, "structure_is_from": "the Materials Project"}, {"formula": "ZrS", "space_group": "P-6m2", "share_of_atoms": 0.5, "formation_energy_eV_per_atom": -1.859, "structure_is_by_analogy": true}], "energy_above_that_mixture_meV_per_atom": 100}, "structure": {"cell": {"a": 3.629, "c": 19.392}, "sites": [["Zr", "3a", 0, 0, 0], ["Zr", "3a", 0, 0, 0.1802], ["P", "3a", 0, 0, 0.5897], ["S", "3a", 0, 0, 0.4209]], "relaxed_in": "r²SCAN", "before_relaxation": {"source": "a calculated one from the Alexandria database", "space_group": "R3m", "cell": {"a": 3.635, "c": 19.465}, "sites": [["Zr", "3a", 0, 0, 0], ["Zr", "3a", 0, 0, 0.1798], ["P", "3a", 0, 0, 0.5893], ["S", "3a", 0, 0, 0.4212]]}}, "notes_on_the_results": {"notes": ["Through its 3 P and 3 S, each Zr shares a face with 1 Zr, edges with 9 Zr, and corners with 9 Zr (Zr–S/P–Zr 135 to 180°).", "The formation energy is relative to ω-Zr (lower in r²SCAN than its usual form), black P (measured enthalpies usually start from red P or else from white P, which lies higher) and orthorhombic S₈.", "No lower state came from starting with parallel or opposed spins."]}, "run_times": {"relaxation_and_ground_state": ["The learned potential PET-MAD, first guess at the structure, which DFT may not use (4 atoms): 8 s on 4 vCPUs (AMD EPYC).", "r²SCAN single point, 9 runs: from 5 s (4 atoms, 512 k-points, light settings) to 10 s (8 atoms, 256 k-points, spin-polarised, light settings) on 4 vCPUs (AMD EPYC), summing to 67 s.", "r²SCAN single point, 2 runs (8 atoms, 256 k-points, spin-polarised, light settings): 6 s each on 16 vCPUs (AMD EPYC).", "r²SCAN relaxation (4 atoms, 500 k-points, 6 steps): 11 s on 4 vCPUs (AMD EPYC).", "r²SCAN relaxation (4 atoms, 2,916 k-points, 6 steps): 15 s on 16 vCPUs (AMD EPYC).", "r²SCAN single point with band energies (4 atoms, 722 k-points, bands at 300 k-points): 15 s on 4 vCPUs (AMD EPYC).", "Together these used 14 vCPU-minutes."]}}